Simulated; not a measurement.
{"material": "amorphous Zr₄₀Hf₃₉Al₂₁ oxynitride with 7% N", "nominal_atomic_percent": {"Al": 7.42, "Hf": 13.78, "N": 4.53, "O": 60.15, "Zr": 14.13}, "how_its_cells_were_made": "The learned potential PET-MAD-S 1.6 cooled 6 melts of about 100 atoms (starting temperature 4100 to 4500 K) at 91 to 99 K/ps, with its pressure corrected to DFT's, to 45% of their starting temperature, and then to 300 K in a few ps. VASP, in r²SCAN+rVV10 without spin, then relaxed each glass's atoms and volume at 0 K. Springs kept the hot anions from pairing. So fast a quench leaves more disorder than a real glass has, and the composition may really crystallise or unmix.", "cell": "Number 2 of 6. One cell's values scatter about the glass's.", "atoms_in_the_cell": {"Al": 8, "Hf": 13, "N": 4, "O": 60, "Zr": 14}, "structure": {"method": "A learned potential's quench, last relaxed in r²SCAN+rVV10 by our DFT code.", "cubic_cell_side_angstrom": 10.57, "positions_angstrom": {"Al": [[2.27, 6.36, 4.76], [8.27, 4.95, 6.26], [0.09, 4.73, 4.34], [10.21, 2.37, 1.9], [3.47, 4.2, 3.83], [6.65, 2.16, 7.36], [7.81, 7.63, 6.99], [0.64, 0.76, 4.41]], "Hf": [[6.58, 1.98, 0.39], [3.84, 3.97, 8.54], [3.26, 9.09, 4.43], [10.17, 7.91, 5.07], [3.18, 0.99, 9.47], [8.08, 7.47, 10.28], [1.4, 10.55, 1.57], [0.36, 8.81, 9.65], [2.08, 4.03, 1.08], [8.37, 2.37, 4.99], [3.17, 8.77, 7.8], [5.7, 7.73, 2.56], [0.59, 6.27, 7.76]], "N": [[4.6, 0.14, 4.37], [1.84, 10.12, 8.74], [1.44, 8.62, 0.9], [9.37, 8.68, 0.68]], "O": [[9.23, 6.54, 6.67], [3.15, 0.64, 0.98], [7.33, 3.87, 1.21], [3.88, 2.71, 4.57], [7.44, 8.31, 8.57], [4.47, 5.68, 7.81], [7.83, 3.34, 6.88], [6.24, 5.81, 2.54], [7.96, 0.75, 3.75], [3.83, 8.1, 2.21], [7.64, 4.4, 4.61], [0.54, 8.29, 7.12], [6.91, 6.17, 6.49], [8.98, 6.03, 1.14], [2.66, 2.21, 7.79], [1.49, 2.36, 2.13], [8.09, 8.74, 5.65], [0.8, 6.07, 5.66], [7.38, 5.57, 9.65], [10.52, 3.66, 0.64], [2.18, 0.05, 3.48], [1.55, 7.7, 3.81], [9.61, 8.64, 3.23], [7.18, 0.73, 8.25], [6.69, 1.33, 5.77], [3.8, 3.73, 2.18], [9.62, 9.88, 8.43], [1.99, 7.35, 8.99], [7.4, 10.45, 0.07], [3.03, 7.55, 5.98], [1.98, 4.67, 7.68], [5.22, 8.45, 7.23], [10.37, 0.7, 2.8], [9.93, 3.96, 5.74], [5.74, 1.65, 2.12], [1.64, 1.74, 5.6], [8.12, 2.76, 9.53], [2.73, 3.01, 10.09], [9.61, 3.4, 3.27], [1.53, 6.0, 1.19], [1.77, 4.73, 3.79], [4.34, 0.13, 7.87], [10.13, 4.51, 8.3], [6.9, 9.28, 2.74], [10.5, 1.7, 8.23], [0.15, 0.4, 0.1], [5.45, 3.5, 9.96], [9.87, 1.33, 5.67], [5.14, 0.87, 10.05], [5.28, 8.14, 4.53], [0.33, 9.76, 5.15], [3.94, 5.65, 4.65], [9.73, 6.09, 3.66], [8.69, 1.59, 1.16], [6.19, 7.42, 0.55], [5.0, 2.77, 7.33], [3.84, 5.51, 0.01], [2.68, 10.04, 6.15], [9.93, 6.93, 9.33], [4.14, 8.75, 9.69]], "Zr": [[8.1, 4.94, 2.75], [3.06, 7.43, 0.34], [9.04, 0.92, 9.55], [10.56, 7.35, 1.92], [3.75, 1.35, 6.13], [3.95, 1.49, 2.81], [9.08, 4.45, 10.0], [5.0, 6.66, 6.22], [0.49, 10.46, 7.09], [6.64, 10.11, 4.71], [8.6, 10.18, 2.0], [0.75, 3.08, 7.13], [5.85, 5.2, 0.4], [5.93, 9.82, 8.98]]}}, "density": {"method": "The volume that VASP's r²SCAN+rVV10 gave after the learned potential's quench.", "known_error": "It was 4% from the measured density (root mean square) in 45 oxide glasses and dense films.", "g_per_cm3": 6.79}, "thermal_conductivity": {"method": "Calculated by the harmonic theory of Allen and Feldman, in r²SCAN+rVV10 without spin, by our plane-wave PAW DFT code. That relaxed the cell's atoms again at its volume, to 0.003 eV/Å, and found its force constants by perturbation theory, at 500 eV and Γ. They were interpolated to 4×4×4 wavevectors, with the long-ranged forces of the Born charges. A mode's diffusivity sums its couplings to the others by the heat flux, and we gave that sum's delta function a Gaussian's standard deviation of 1.2 meV, which is four spacings of the lower half of the modes. The modes have Bose–Einstein statistics, and the structure is frozen at every temperature. Anharmonicity, the long free paths of sound waves, any electrons' heat and a film's interfaces are left out.", "known_error": "It usually reads low, and it failed its check on films. For about 55 bulk oxide glasses at room temperature, it gave a median 0.8 of the measured value, and 0.65 to 1.1 for eight in ten. About a quarter of those were measured as diffusivities, which we multiplied by our own heat capacities. For 19 oxide and nitride films the median was 0.8 too, but that range was 0.5 to 1.6, and it predicted the changes between one laboratory's films no better than assuming none. In–Zn and In–Ga–Zn oxides read 0.45 to 0.75, and no oxide of Hf or Zr could be checked. Other temperatures are nearly unchecked, and the cold values can be much lower still, as Si₃N₄'s was at 100 K.", "at_300_k_w_per_m_k": 0.956, "along_x_y_and_z_at_300_k_w_per_m_k": [0.965, 0.986, 0.917], "by_temperature_w_per_m_k": {"100 K": 0.435, "150 K": 0.627, "200 K": 0.773, "250 K": 0.879, "300 K": 0.956, "400 K": 1.05, "500 K": 1.11, "600 K": 1.14}}, "dielectric_response": {"method": "Perturbation theory in r²SCAN+rVV10 by our DFT code, on a shifted 2×2×2 mesh, with the ions' part from the harmonic modes at Γ. One soft mode can dominate that part in a cell.", "known_error": "These weren't themselves checked against measurements. In 356 oxide cells both constants were a median 2% above those of a method in VASP, whose static constant erred by about 25% against measured oxides. That one was 1.6 to 1.8 times too high for five of nine films with much La or Zr, and only 0.4 to 0.6 of the four highest measured constants, those of Nb₂O₅, SrTa₂O₆, LaLuO₃ and a bismuth borate.", "electronic_dielectric_constant": 4.49, "static_dielectric_constant": 20.8, "mean_born_charges_e": {"Al": 3.03, "Hf": 4.88, "N": -3.16, "O": -2.43, "Zr": 5.07}}, "run_times": ["r²SCAN+rVV10 relaxation, perturbation theory with a field and Allen–Feldman sums in our DFT code (99 atoms): 705 s on 16 vCPUs (AMD EPYC)."]}